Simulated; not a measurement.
{"formula": "K3Ba2PaO6", "space_group": "C2/m", "property": "refractive index and optical absorption", "method": {"name": "r²SCAN by independent particles, moved to HSE06's gap, without excitons, local fields, phonons or spin–orbit coupling", "program": "dft", "known_error": "In our tests on 54 crystals with direct gaps over 1.2 eV, it missed the refractive index measured below the gap by 3% on average, while Abbe numbers were about a quarter too high, and absorption near the edge was often only half the measured."}, "notes": ["If p, d or f levels of Pa form a band edge, spin–orbit coupling mixes them, which can brighten a weak or forbidden transition, though not one that parity forbids, and can shrink the spread between polarisations. r²SCAN misplaces the f levels of Pa, so the transitions from or to them are unreliable.", "The onsets share the error of HSE06's gap. In our three tests on gaps that end in an empty f level, HSE06 without spin–orbit coupling lay 0 to 1.1 eV above the measured optical gap.", "Coordinates of k are in the reciprocal axes of the conventional cell.", "The remaining notes are on the crystal's structure and ground state.", "Few compounds of Pa have been made, so a missing competing phase is likelier than usual.", "Where empty 5f levels set the gap, that in r²SCAN can be far narrower than a hybrid functional's, and we haven't tested it against measurement.", "With spin–orbit coupling a gap in r²SCAN is usually too narrow, so it needn't be nearer the real one than the gap without."], "caution": "Some of these results are doubtful; see the notes after them.", "values": {"refractive_index_at_long_wavelengths": 1.79, "electronic_permittivity": 3.22, "refractive_index_at_589_nm": 1.82, "refractive_index_at_589_nm_by_polarisation": {"perpendicular to the ab plane": 1.78, "along a": 1.84, "along b": 1.85}, "birefringence_at_long_wavelengths": 0.057, "birefringence_at_589_nm": 0.062, "abbe_number": 38, "onset_of_direct_absorption_at_1_per_μm_eV": 5.05, "onset_above_band_gap_eV": 0.17, "onset_of_direct_absorption_at_10_per_μm_eV": 5.76, "direct_absorption_at_589_nm_per_μm": 0, "efficiency_of_an_ideal_solar_cell_0.5_μm_thick_by_direct_absorption_percent": 0.0}, "structure": {"cell": {"a": 6.607, "b": 11.47, "c": 6.577, "beta": 109.8}, "sites": [["K", "2a", 0, 0, 0], ["K", "4g", 0, 0.3404, 0], ["Ba", "4h", 0, 0.1672, 0.5], ["Pa", "2d", 0, 0.5, 0.5], ["O", "4i", 0.285, 0, 0.694], ["O", "8j", 0.2055, 0.3606, 0.699]], "relaxed_in": "r²SCAN", "starting_structure": "a calculated one from the Alexandria database"}, "ground_state": {"method": "r²SCAN", "program": "dft", "energy_above_hull_meV_per_atom": 0, "magnetic_order": "none"}, "notes_on_the_results": {"notes": ["Every transition is moved up by 1.17 eV, which makes the least direct gap 4.96 eV, as in HSE06. The band gap in HSE06 is 4.88 eV, and without phonons nothing is absorbed between the two.", "The transition across r²SCAN's least direct gap, at the zone-boundary point k = (0.5, 0.5, −0.5), is forbidden or nearly so: its Kane energy 2|p|²/m is under 0.01 eV. The first transition at that point whose mean Kane energy is 1 eV or more lies 2.91 eV higher.", "Some polarisation reaches 1 per μm at 5.03 eV, and at 5.39 eV all of them do, a spread of 0.36 eV. The first polarisation lies along a and the last nearly perpendicular to the ab plane, 86° apart. In between, the strongest absorption falls back to 1.1 per μm, at 5.22 eV.", "Up to 12 eV, the mean ε₂, smoothed by 0.1 eV, has peaks of 2.8 at 6.3 eV, 3.4 at 7.9 eV and 4.1 at 10.2 eV.", "Spin–orbit coupling, which is left out, narrows the least direct gap by 0.23 eV, and may move the onsets by as much."]}, "run_times": {"this_property": ["HSE06 single point with band energies (12 atoms, 3×3×3 k-mesh, bands at 7 k-points): 2.0 min on 16 vCPUs (Intel Xeon).", "r²SCAN single point with independent-particle optics (12 atoms, 80 k-points, 116 bands, k·p interpolation between the k-points): 95 s on 4 vCPUs (Intel Xeon).", "r²SCAN single point with independent-particle optics (12 atoms, 80 k-points, 1 k-point for the optics, 47 empty bands): 39 s on 4 vCPUs (Intel Xeon).", "Together these used 41 vCPU-minutes."]}}